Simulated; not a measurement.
{"formula": "Y6MnSn2S14", "space_group": "P3", "property": "phonon spectrum", "method": {"name": "harmonic phonons by finite displacements in r²SCAN", "program": "The DFT code for the forces and phonopy 4.13 for the interpolation, with our own scripts for the force constants and sums", "known_error": "In our tests of r²SCAN on magnetic insulators, mostly with a U, the highest optical frequency at Γ, without any longitudinal shift, was typically 1% from the measured one and at worst 35% (17 crystals), and the entropy, which lacks the spins' part, up to 22% too low (4)."}, "notes": ["The force constants are from frozen waves at 4 distinct wavevectors, on a superlattice that is at least 12 Å across.", "The LO–TO splitting is from Born charges and ε∞ found by perturbation theory with PBEsol+U, on the crystal as relaxed in PBEsol+U, with a U of 3.9 eV on Mn, so the longitudinal modes and the highest frequency are less sure than the rest.", "The optical frequencies at Γ are without the shift of the longitudinal modes.", "The sums over the modes are given whether or not the crystal survives to each temperature, and leave out anharmonicity, thermal expansion and the spins' part.", "An instability between the calculated wavevectors could be missed, as could a weak one to a uniform strain.", "The Debye temperature is that of a Debye spectrum with the same mean frequency, and can lie far from the usual one, which rests on the sound waves.", "The dispersion's lines are in the reciprocal axes of the conventional cell, and run from Γ up to the wave that doubles the primitive cell. A point with * is interpolated, which is least sure for the lowest branches, and can make a real mode imaginary. At ζ = 0 the longitudinal modes have their shift for that direction.", "The values leave out spin–orbit coupling.", "The remaining notes are on the crystal's structure and ground state.", "r²SCAN can choose the wrong magnetic order, or give one to a crystal that really has none."], "caution": "The crystal's structure or ground state is in some doubt; see the notes after the results.", "structure": {"cell": {"a": 9.696, "c": 6.235}, "sites": [["Y", "3d", 0.1541, 0.3581, 0], ["Y", "3d", 0.3632, 0.2098, 0.5124], ["Mn", "1a", 0, 0, 0.328], ["Sn", "1b", "1/3", "2/3", 0.4386], ["Sn", "1c", "2/3", "1/3", 0.9504], ["S", "1b", "1/3", "2/3", 0.8204], ["S", "1c", "2/3", "1/3", 0.3305], ["S", "3d", 0.1105, 0.2503, 0.5842], ["S", "3d", 0.0819, 0.5596, 0.2591], ["S", "3d", 0.2498, 0.1375, 0.1055], ["S", "3d", 0.5199, 0.0817, 0.7702]], "relaxed_in": "r²SCAN", "starting_structure": "a guess, made by putting other elements into a known structure and scaling its cell"}, "values": {"has_imaginary_modes": false, "highest_frequency_cm-1": 399, "optical_frequencies_at_gamma_cm-1": [46, 79, 79, 85, 85, 86, 87, 87, 98, 99, 99, 107, 109, 109, 120, 120, 124, 124, 132, 134, 134, 156, 161, 161, 162, 167, 182, 184, 192, 192, 193, 196, 196, 206, 208, 208, 214, 214, 218, 218, 219, 225, 225, 233, 243, 243, 249, 249, 252, 257, 262, 262, 273, 292, 292, 292, 297, 297, 350, 355, 360, 360, 370, 370, 389, 393], "highest_longitudinal_frequency_at_gamma_cm-1": 399, "frequencies_at_zone_boundary_cm-1": {"M": [41, 49, 53, 55, 71, 74, 78, 81, 86, 88, 91, 94, 95, 100, 105, 110, 113, 114, 122, 125, 132, 135, 140, 145, 153, 158, 160, 163, 165, 176, 179, 183, 190, 192, 194, 201, 204, 210, 212, 215, 216, 219, 223, 225, 227, 229, 234, 239, 242, 250, 250, 256, 258, 264, 270, 283, 291, 296, 299, 303, 319, 352, 354, 360, 368, 370, 374, 389, 393], "L": [49, 52, 56, 65, 71, 75, 79, 80, 85, 87, 88, 90, 91, 94, 97, 98, 108, 118, 119, 123, 126, 130, 142, 143, 154, 159, 163, 163, 172, 178, 180, 181, 186, 193, 195, 199, 203, 207, 210, 212, 216, 220, 222, 226, 229, 232, 237, 242, 245, 251, 254, 255, 255, 259, 268, 287, 294, 295, 297, 310, 311, 358, 360, 361, 362, 367, 368, 388, 393], "A": [55, 55, 63, 63, 68, 68, 70, 73, 73, 81, 88, 89, 89, 97, 98, 98, 107, 118, 118, 118, 126, 135, 135, 141, 141, 167, 167, 167, 171, 178, 185, 188, 188, 194, 194, 195, 203, 203, 213, 215, 215, 222, 222, 228, 228, 234, 243, 243, 250, 253, 253, 256, 257, 257, 270, 290, 290, 293, 298, 306, 306, 357, 360, 361, 361, 367, 367, 388, 394]}, "dispersion_cm-1": {"(ζ, 0, 0)": {"ζ = 0": [0, 0, 0, 46, 79, 79, 85, 85, 86, 87, 87, 98, 99, 99, 107, 109, 109, 120, 120, 124, 124, 132, 134, 141, 156, 161, 162, 162, 167, 182, 184, 192, 193, 196, 196, 201, 206, 208, 213, 214, 218, 218, 219, 224, 225, 232, 233, 243, 246, 249, 252, 257, 257, 262, 273, 275, 292, 293, 293, 297, 324, 350, 355, 360, 366, 370, 372, 389, 393], "ζ = 1/4*": [26, 29, 44, 52, 75, 76, 78, 81, 84, 88, 91, 95, 97, 99, 106, 109, 113, 117, 122, 125, 127, 135, 138, 141, 153, 159, 162, 163, 169, 178, 182, 184, 191, 195, 196, 202, 204, 209, 213, 215, 217, 218, 222, 225, 226, 229, 233, 241, 244, 250, 251, 256, 258, 263, 271, 280, 291, 295, 296, 299, 322, 351, 354, 360, 367, 370, 373, 389, 393], "ζ = 1/2": [41, 49, 53, 55, 71, 74, 78, 81, 86, 88, 91, 94, 95, 100, 105, 110, 113, 114, 122, 125, 132, 135, 140, 145, 153, 158, 160, 163, 165, 176, 179, 183, 190, 192, 194, 201, 204, 210, 212, 215, 216, 219, 223, 225, 227, 229, 234, 239, 242, 250, 250, 256, 258, 264, 270, 283, 291, 296, 299, 303, 319, 352, 354, 360, 368, 370, 374, 389, 393]}, "(ζ, ζ, 0)": {"ζ = 0": [0, 0, 0, 46, 79, 79, 85, 85, 86, 87, 87, 98, 99, 99, 107, 109, 109, 120, 120, 124, 124, 132, 134, 141, 156, 161, 162, 162, 167, 182, 184, 192, 193, 196, 196, 201, 206, 208, 213, 214, 218, 218, 219, 224, 225, 232, 233, 243, 246, 249, 252, 257, 257, 262, 273, 275, 292, 293, 293, 297, 324, 350, 355, 360, 366, 370, 372, 389, 393], "ζ = 1/3*": [47, 54, 59, 60, 66, 71, 77, 78, 80, 87, 93, 95, 97, 101, 102, 105, 115, 120, 123, 125, 135, 140, 141, 146, 152, 152, 153, 162, 170, 173, 184, 184, 190, 190, 193, 199, 203, 208, 212, 216, 216, 221, 223, 223, 228, 232, 232, 238, 242, 250, 250, 257, 259, 262, 269, 282, 293, 297, 299, 311, 312, 352, 353, 360, 369, 371, 374, 389, 393], "ζ = 1/2": [41, 49, 53, 55, 71, 74, 78, 81, 86, 88, 91, 94, 95, 100, 105, 110, 113, 114, 122, 125, 132, 135, 140, 145, 153, 158, 160, 163, 165, 176, 179, 183, 190, 192, 194, 201, 204, 210, 212, 215, 216, 219, 223, 225, 227, 229, 234, 239, 242, 250, 250, 256, 258, 264, 270, 283, 291, 296, 299, 303, 319, 352, 354, 360, 368, 370, 374, 389, 393]}, "(0, 0, ζ)": {"ζ = 0": [0, 0, 0, 46, 79, 79, 85, 85, 86, 87, 87, 98, 99, 99, 107, 109, 109, 120, 120, 124, 124, 133, 134, 134, 157, 161, 161, 163, 179, 184, 186, 192, 192, 196, 196, 197, 208, 208, 210, 214, 214, 218, 218, 225, 225, 231, 243, 243, 243, 249, 249, 253, 262, 262, 267, 291, 292, 292, 295, 297, 297, 352, 355, 360, 360, 370, 370, 389, 399], "ζ = 1/4*": [37, 38, 55, 64, 68, 71, 75, 78, 83, 84, 85, 90, 95, 95, 100, 102, 104, 114, 116, 126, 132, 134, 138, 141, 153, 163, 163, 164, 172, 181, 182, 190, 193, 194, 196, 196, 201, 207, 212, 215, 217, 219, 222, 225, 229, 232, 241, 243, 246, 247, 251, 255, 259, 262, 269, 288, 292, 292, 296, 303, 303, 355, 357, 360, 361, 368, 369, 389, 396], "ζ = 1/2": [55, 55, 63, 63, 68, 68, 70, 73, 73, 81, 88, 89, 89, 97, 98, 98, 107, 118, 118, 118, 126, 135, 135, 141, 141, 167, 167, 167, 171, 178, 185, 188, 188, 194, 194, 195, 203, 203, 213, 215, 215, 222, 222, 228, 228, 234, 243, 243, 250, 253, 253, 256, 257, 257, 270, 290, 290, 293, 298, 306, 306, 357, 360, 361, 361, 367, 367, 388, 394]}}, "density_of_states": {"bin_width_cm-1": 20, "percent_of_modes": [0, 1, 4, 6, 10, 6, 5, 5, 7, 8, 9, 8, 9, 3, 6, 3, 0, 3, 6, 3]}, "mean_frequency_cm-1": 197, "mean_frequency_by_element_cm-1": {"Y": 133, "Mn": 146, "Sn": 148, "S": 235}, "debye_temperature_of_the_mean_frequency_K": 378, "widest_gap_cm-1": 26, "branch_groups": [{"branches": 61, "range_cm-1": [0, 324], "kinetic_energy_percent": {"S": 58, "Y": 29}}, {"branches": 6, "range_cm-1": [350, 374], "kinetic_energy_percent": {"S": 88, "Sn": 11}}, {"branches": 2, "range_cm-1": [388, 399], "kinetic_energy_percent": {"S": 79, "Sn": 20}}], "zero_point_energy_meV_per_atom": 36.6, "vibrational_free_energy_meV_per_atom": {"50 K": 36, "100 K": 33, "200 K": 16, "298 K": -11, "600 K": -136, "1000 K": -361}, "vibrational_entropy_J_per_K_mol_atoms": {"50 K": 3.0, "100 K": 9.8, "200 K": 22.0, "298 K": 30.7, "600 K": 47.4, "1000 K": 59.9}, "isochoric_heat_capacity_J_per_K_mol_atoms": {"50 K": 6.1, "100 K": 13.9, "200 K": 20.7, "298 K": 22.8, "600 K": 24.4, "1000 K": 24.7}, "isochoric_specific_heat_at_298_K_J_per_g_K": 0.412, "mean_on_site_force_constant_N_per_m": {"Y": 114, "Mn": 80, "Sn": 244, "S": 117}, "rms_displacement_along_one_axis_at_298_K_Å": {"Y": 0.098, "Mn": 0.104, "Sn": 0.093, "S": 0.096}, "rms_displacement_along_one_axis_at_0_K_Å": {"Y": 0.043, "Mn": 0.05, "Sn": 0.038, "S": 0.052}, "rms_displacement_by_axis_at_298_K_Å": {"Y": {"c": 0.1, "perpendicular to c": 0.097}, "Mn": {"c": 0.119, "perpendicular to c": 0.096}, "Sn": {"c": 0.076, "perpendicular to c": 0.101}, "S": {"c": 0.097, "perpendicular to c": 0.096}}}, "ground_state": {"method": "r²SCAN", "program": "dft", "energy_above_hull_meV_per_atom": 29, "magnetic_order": "antiferromagnetic"}, "notes_on_the_results": {"notes": ["The zone's boundary is listed only where a wave doubles the cell. The softest mode there has 45% of its kinetic energy on Y, 28% on Sn and 26% on S, and moves the atoms mostly perpendicular to c.", "The forces are those of its calculated antiferromagnetic order at 0 K.", "The remaining notes are on the crystal's structure and ground state.", "The crystal's relaxation moved far from the starting structure.", "Without a U, the gap in r²SCAN of a compound with moments on an open d shell can be several times too narrow."]}, "run_times": {"this_property": ["r²SCAN single point, 208 runs (spin-polarised): from 25 s (46 atoms, 24 k-points) to 2.5 min (92 atoms, 12 k-points) on 16 vCPUs, summing to 3.7 h.", "PBEsol+U single point, 2 runs (46 atoms, spin-polarised): 10 s (12 k-points) and 31 s (48 k-points) on 16 vCPUs (AMD EPYC).", "PBEsol+U relaxation (46 atoms, 12 k-points, spin-polarised, 7 steps): 27 s on 16 vCPUs (AMD EPYC).", "PBEsol+U single point with band energies, 4 runs (46 atoms, 48 k-points, spin-polarised): from 36 s (bands at 7 k-points) to 2.1 min (bands at 41 k-points) on 16 vCPUs (AMD EPYC), summing to 5.8 min.", "PBEsol+U DFPT permittivity and Born charges with their ground state (46 atoms, 18 k-points, further k-points of its own for the field's response, spin-polarised): 2.6 min on 16 vCPUs (AMD EPYC).", "phonopy, phonon spectrum and thermal properties from given force constants (23 atoms): 18 s on 4 vCPUs (Intel Xeon).", "phonopy, phonon density of states from given force constants (23 atoms): 8 s on 4 vCPUs (Intel Xeon).", "phonopy, phonon dispersion from given force constants (23 atoms): 2 s on 4 vCPUs (Intel Xeon).", "Together these used 62 vCPU-hours."]}}